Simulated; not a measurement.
{"formula": "Li2HfO3", "space_group": "C2/c", "property": "electric field gradients and quadrupole couplings", "method": {"name": "r²SCAN", "program": "dft", "known_error": "In our tests on 74 crystals, 83 quadrupole couplings of various elements lay typically 10% from the measured ones, and within 25% four times in five, though small ones can be far off."}, "notes": ["The gradients are for atoms at rest. Vzz is the tensor's principal value of largest size. A coupling is the size of eQVzz/h, for the isotope's tabulated quadrupole moment Q (Stone, IAEA, INDC(NDS)-0833, 2021). A site's number counts its element's sites in the structure's order.", "Spin–orbit coupling is left out, which can move the gradients at and beside Hf. In our tests it moved some heavy elements' by next to nothing, and Bi's in Bi₂Se₃ by over half.", "The remaining notes are on the crystal's structure and ground state.", "The gap in r²SCAN is typically 20 to 30% too narrow, by our tests."], "caution": "Some of these results are doubtful; see the notes after them.", "values": {"sites": {"Li1": {"Vzz_1e21_V_per_m2": 0.077, "asymmetry": 0.15, "Vzz_axis": "towards a neighbouring O", "isotope": "7Li", "quadrupole_coupling_size_MHz": 0.074, "highest_NQR_line_MHz": 0.037}, "Li2": {"Vzz_1e21_V_per_m2": 0.134, "asymmetry": 0.06, "Vzz_axis": "at 87° to its shortest bond (to O)", "isotope": "7Li", "quadrupole_coupling_size_MHz": 0.13, "highest_NQR_line_MHz": 0.065}, "Hf": {"Vzz_1e21_V_per_m2": -5.77, "asymmetry": 0.05, "isotope": "177Hf", "quadrupole_coupling_size_MHz": 471, "highest_NQR_line_MHz": 101}, "O1": {"Vzz_1e21_V_per_m2": -0.82, "asymmetry": 0.7, "isotope": "17O", "quadrupole_coupling_size_MHz": 0.507, "highest_NQR_line_MHz": 0.141}, "O2": {"Vzz_1e21_V_per_m2": -0.22, "asymmetry": 0.95, "isotope": "17O", "quadrupole_coupling_size_MHz": 0.138, "highest_NQR_line_MHz": 0.037}}}, "structure": {"cell": {"a": 5.363, "b": 8.967, "c": 5.359, "beta": 112.29}, "sites": [["Li", "4e", 0, 0.2407, 0.25], ["Li", "4e", 0, 0.9249, 0.25], ["Hf", "4e", 0, 0.5913, 0.25], ["O", "4c", 0.25, 0.25, 0], ["O", "8f", 0.2298, 0.4243, 0.5135]], "relaxed_in": "r²SCAN", "starting_structure": "a calculated one from the Materials Cloud three-dimensional crystals database, as copied in the data set Massive Atomic Diversity"}, "ground_state": {"method": "r²SCAN", "program": "dft", "energy_above_hull_meV_per_atom": 0, "magnetic_order": "none"}, "notes_on_the_results": {"notes": ["Where the asymmetry is near 1, Vzz's sign and axis say little."]}, "run_times": {"this_property": ["r²SCAN single point with electric field gradients (12 atoms, 7×7×7 k-mesh): 14 s on 4 vCPUs (AMD EPYC)."]}}